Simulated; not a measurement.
{"film": "amorphous InGaZnO₄ of low density (5.53 g/cm³)", "defect": "an oxygen vacancy", "method": "Plane-wave PAW DFT in VASP 6.6.1, with the potentials In_d, Ga_d_GW, Zn, O and H, at 450 eV, in a periodic amorphous cell of about 72 metal atoms, made self-consistent at the one k-point (¼, ¼, ¼). Each run begins with a rough one in PBEsol, which in a charged cell gives a BRMIX warning, as it starts from neutral atoms. Every run is a single point at a structure that r²SCAN relaxed in our DFT code, in a cell that a learned potential had quenched. A defect's structure is a minimum from a search about one site. It needn't be the lowest there, nor its charge the stable one. The cell has one defect for about 100 O, and a uniform background cancels any charge. Its O are matched to the perfect film's by the least movement, which also names any vacant site, and a distance from the defect is from the nearest of that site and its H. r²SCAN and LAK are meta-GGAs, and HSE06 is a screened hybrid. A shift is a core electron's binding energy, as XPS sees it, less its element's mean in the perfect cell. An initial-state shift has no hole, and is that of the depth of r²SCAN's 1s level, for the metals too. A shift with the hole comes from the cost in total energy of taking an electron from one atom's O 1s, In 3d, Ga 2p or Zn 2p shell and out of the cell, while the valence electrons relax, without spin, and the atoms and the other core electrons are held. That cost less the 1s level's depth is set against its mean over eight O, or two atoms of that metal, drawn at random from the perfect cell, and the difference is added to the initial-state shift. A defect's cell is aligned with the perfect one on the levels of the half of the atoms that lie furthest from the defect. The atoms described are any hydroxyl's O, the nearest metal to any H on metal and, where electrons are trapped, the nearby metal or pair of metals whose spheres gain most s electrons in r²SCAN. Beside an H, those must also match the metals that hold the electrons in our DFT code. If that leaves no O or no metal, the most changed one is added, which is that within 4 Å whose 1s level the defect moves most, up or down. In, Ga and Zn count as bonded to O within 2.65, 2.35 and 2.5 Å, and to H within 2.45, 2.2 and 2.25, and H to O within 1.3.", "film's_making": "The film is modelled by 8 cubic, periodic and stoichiometric cells of 168 atoms, with no surface and no hydrogen of their own. A learned potential cooled each from a melt, at 10 K/ps from 1,900 to 700 K, in a swollen box that it then released, which left it less dense, with wider voids. r²SCAN relaxed the cells to zero pressure, though a cube keeps a shear stress of about 1 GPa, and aged them: it put a vacancy (neutral, and +2) or a proton at each O, or a hydride beside each metal atom, relaxed, undid that and relaxed again, and kept any form that was over 0.04 eV lower with no O–O or metal–metal bond. A wider search can still find lower ones. A sputtered or ALD film isn't made so, and its structure may differ.", "known_errors": "An initial-state shift can have the wrong sign beside a defect: in our first 450 or so defects, r²SCAN's hole added 0.4 to 1.0 eV at a hydroxyl, and took 0.3 to 1.0 eV from a metal with trapped electrons, 0.2 ± 0.1 from a hydride's metal and 0.1 ± 0.2 from an O beside a vacancy. Beside a charged defect that was alone, with no free carriers, the shifts would be roughly 0.2 eV higher for each positive charge and lower for each negative one, which can be 100% of them, and that isn't added. The few drawn atoms leave the zero of the shifts with a hole unsure by about 0.04 eV, or 8% of a shift of 0.5 eV. In five defects' cells, a cutoff of 600 eV or four k-points moved r²SCAN's shifts by at most 0.01 eV, or 2% of their mean size. Between gases, such shifts were within about 5% of those of PySCF with all electrons, though each metal had only two or three gases. No larger cell was tried, and no second code has repeated a film.", "lab_check": "Against hydroxyls' measured O 1s shifts in eight crystalline hydroxides and oxyhydroxides, r²SCAN's were 14% (0.16 eV) off on average, mostly too small, which passes our bar of 25%. LAK's and HSE06's were 12% off. In amorphous InGaZnO₄, ZnGa₂O₄ and ZnAl₂O₄, seven separations of O 1s from a metal's line, less the same in that metal's own oxide, were 92% (0.23 eV) off in r²SCAN, which misses that bar, though the sources themselves scatter by 0.1 to 0.3 eV. The shifts of metal–metal bonds in GaSe and InSe had the right sign and were 33% too small, but are too few for a test. No shift at a vacancy or a hydride was checked.", "series": "XPS shifts: oxygen vacancies in amorphous InGaZnO₄ of low density (5.53 g/cm³)", "cell": {"name": "cell 8, site 88", "atoms_with_no_defect": "In24 Ga24 Zn24 O96", "side_Å": 13.19, "film's_density_g/cm³": 5.53}, "charge": "+2", "metals_about_the_vacant_site_in_the_perfect_film": "InGa2", "atoms_within_4_Å_of_the_defect_or_described_below,_by_their_numbers_in_this_cell,_xyz_in_Å": "the vacant site: 0.00 0.00 0.00; In 9: 1.05 1.58 0.81; O 155: 1.29 1.84 -1.17; Ga 33: -2.29 1.01 0.60; O 88: 2.27 -0.85 -0.92; Ga 38: 0.89 -1.82 -1.65; O 77: 1.08 0.32 2.36; O 129: -0.37 -0.81 -2.52; O 79: -2.11 -0.44 1.75; O 104: -1.09 2.24 1.41; O 140: -2.90 0.42 -0.95; O 154: 0.83 -3.13 -0.41; In 10: -0.59 -0.63 3.20; Zn 62: -2.26 -0.64 -2.41; In 17: 2.74 0.76 -2.23; O 86: -1.20 3.19 -1.32; Ga 47: 0.49 3.30 -1.98", "atoms": [{"line": "O 1s of atom 104", "is": "the most changed O within 4 Å", "neighbours_(and_how_many_O_each_metal_has)": "Ga at 1.90 Å (4 O), Ga at 1.95 Å (4 O), Zn at 2.09 Å (4 O), In at 2.31 Å (4 O)", "from_the_defect_Å": 2.86, "in_the_perfect_film": "Ga at 1.90 Å (4 O), Ga at 1.97 Å (4 O), Zn at 2.09 Å (4 O), In at 2.36 Å (5 O)", "moved_from_there_Å": 0.18, "initial-state_shift_in_r²SCAN_eV": 1.58, "of_which_the_change_from_the_perfect_film_eV": 0.43, "shift_with_the_hole_eV": {"r²SCAN": 1.42, "LAK": 1.44, "HSE06": 1.51}}, {"line": "Ga 2p of atom 33", "is": "the most changed metal within 4 Å", "neighbours": "O at 1.76, 1.86, 1.90 and 2.13 Å; nearest metal Zn at 2.76 Å", "from_the_defect_Å": 2.57, "in_the_perfect_film": "O at 1.78, 1.82, 1.84 and 1.97 Å; nearest metal In at 3.03 Å", "moved_from_there_Å": 0.82, "initial-state_shift_in_r²SCAN_eV": 0.98, "of_which_the_change_from_the_perfect_film_eV": 0.88, "shift_with_the_hole_eV": {"r²SCAN": 0.83, "LAK": 0.89, "HSE06": 0.88}}], "other_atoms_within_4_Å": {"columns": "the atom (and its neighbours), its distance from the defect in Å, its initial-state shift in r²SCAN, and the change in that from the perfect film, in eV", "rows": ["In 9 (4 O, was 5 O) 2.06 0.82 0.43", "O 155 (In2Ga, was In2Ga2) 2.53 0.28 -0.04", "O 88 (In2Ga) 2.59 -0.25 -0.01", "Ga 38 (4 O) 2.61 -0.23 0.14", "O 77 (In2Zn) 2.62 0.34 0.41", "O 129 (InGaZn) 2.67 -0.11 0.04", "O 79 (In2Ga) 2.77 0.54 0.15", "O 140 (GaZn2) 3.08 -0.05 0.06", "O 154 (Ga2Zn) 3.27 0.13 -0.02", "In 10 (5 O) 3.31 0.42 0.02", "Zn 62 (4 O) 3.36 -0.17 -0.14", "In 17 (5 O) 3.61 -0.33 -0.04", "O 86 (GaZn2) 3.66 -0.21 -0.04", "Ga 47 (4 O) 3.88 -0.32 -0.07"]}, "initial-state_shifts_in_r²SCAN_of_the_cell's_95_O": {"mean_change_from_the_perfect_film_of_the_9_within_4_Å_eV": 0.11, "greatest_eV": {"here": 1.58, "at_the_same_sites_in_the_perfect_film": 1.15}, "number_over_+0.8_eV": {"here": 3, "at_the_same_sites_in_the_perfect_film": 2}}, "rough_addition_to_the_shifts_beside_the_defect_if_it_were_alone,_with_no_background_or_free_carriers,_as_a_point_charge_in_the_film's_calculated_static_permittivity_eV": 0.46, "mean_seconds_for_one_hole_on_16_vCPUs,_with_the_last_two_starting_from_r²SCAN's_orbitals": {"the start in PBEsol": 261, "r²SCAN": 404, "LAK": 526, "HSE06": 2630}, "run_times": ["r²SCAN ground state, with core levels and field gradients, in VASP, 2 runs (167 to 168 atoms): 572 to 925 s each on 16 vCPUs (AMD EPYC).", "single points with a core hole in r²SCAN, then LAK, then HSE06, in VASP, 2 runs (167 atoms): 3,334 to 4,314 s each on 16 vCPUs (AMD EPYC, Intel Xeon).", "LAK ground state, with core levels and field gradients, in VASP (167 atoms): 712 s on 16 vCPUs (Intel Xeon).", "HSE06 ground state, with core levels and field gradients, in VASP (167 atoms): 3,806 s on 16 vCPUs (AMD EPYC)."]}